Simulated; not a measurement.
{"formula": "C16H14N4O6", "space_group": "P2_1/c", "property": "point defect", "of": {"defect": "C vacancy", "site": ["C", "4e", 0.3065, 0.6453, 0.1997]}, "method": {"name": "r²SCAN+rVV10 supercell at one k-point, searched from several starting structures in PBEsol, corrected for its size, and set against HSE06's band edges", "program": "VASP 6.6.1, with our DFT code for the band edges and the permittivity, and pydefect 0.10.1 for the correction"}, "notes": ["Charges from +2 to −2 were calculated, in a supercell of 160 atoms whose images lie 10.7 Å apart. There, at one mean-value k-point, away from Γ, VASP relaxed ten defect structures with PBEsol, and then, with r²SCAN+rVV10, the best at each charge that the defect held. A relaxation stops, often at its first step in the second functional, once it is predicted to gain under 4 meV more in the first or 8 meV in the second, and that gain is counted. One that runs out of steps may have up to 50 meV left. The size correction (after Kumagai and Oba) uses a static permittivity of 4.0 to 6.3 by axis. Of three sites it is on the one that is lowest at a charge of 0, by 0.38 and 0.60 eV in PBEsol. Its other charges were started only there, and on another site its levels may differ. Of the eight sites that C has, only three were calculated."], "caution": "Some of these results are doubtful; see the notes after them.", "values": {"host_band_gap_eV": 2.63, "stable_charges": [0], "further_charges_may_be_stable": true, "transition_levels": [], "formation_energy_with_fermi_level_at_valence_band_top_eV": {"0": 0.61}, "formation_energy_with_fermi_level_in_mid_gap_eV": 0.61, "growth_for_these_energies": {"chemical_potentials_from_elements_at_0_K_eV": {"C": 0.0}, "in_equilibrium_with": ["the phases into which the crystal would decompose, in its place", "elemental C", "solid NH₄CH₂O₂N from the Materials Project", "solid NH₄HCO₃ from the Materials Project", "solid (NH₄)₄(CO₃)(HCO₃)₂·H₂O from the Materials Project"]}}, "structure": {"cell": {"a": 13.279, "b": 5.354, "c": 10.895, "beta": 110.24}, "sites": [["C", "4e", 0.0016, 0.114, 0.0776], ["C", "4e", 0.0761, 0.064, 0.0072], ["C", "4e", 0.2057, 0.6133, 0.2076], ["C", "4e", 0.2301, 0.5391, 0.8464], ["C", "4e", 0.3065, 0.6453, 0.1997], ["C", "4e", 0.3325, -0.0003, 0.3435], ["C", "4e", 0.3706, 0.6615, 0.7691], ["C", "4e", 0.4042, 0.2065, 0.4159], ["H", "4e", 0.0932, 0.7458, 0.291], ["H", "4e", 0.1516, 0.0361, 0.6594], ["H", "4e", 0.192, 0.0773, 0.3993], ["H", "4e", 0.2936, 0.1447, 0.9926], ["H", "4e", 0.3353, 0.5176, 0.1422], ["H", "4e", 0.4184, -0.0058, 0.0321], ["H", "4e", 0.4506, 0.634, 0.7665], ["O", "4e", 0.0064, 0.2535, 0.172], ["O", "4e", 0.1674, 0.1425, 0.0192], ["O", "4e", 0.4932, 0.2303, 0.4037], ["N", "4e", 0.171, 0.7299, 0.7801], ["N", "4e", 0.3699, 0.1432, 0.9908]], "relaxed_in": "r²SCAN+rVV10", "starting_structure": "a measured one from the Crystallography Open Database"}, "ground_state": {"method": "r²SCAN+rVV10", "program": "our DFT code", "energy_above_hull_meV_per_atom": 229, "magnetic_order": "none"}, "notes_on_the_results": {"notes": ["Aligned by the mean electrostatic potential, HSE06's valence-band top lies 0.74 eV below r²SCAN+rVV10's, and its conduction-band bottom 0.42 eV above r²SCAN+rVV10's, whose gap is 1.47 eV with the supercell's settings. Unless it is said below, a deep level stays put while those edges move, so its depth changes by that edge's shift.", "At a charge of 0, one H atom nearby moves 2.0 Å, into the empty site, and then has 1 C at 1.10 Å, while one other H atom moves 1.2 Å towards the site, and 3 atoms have between them formed 1 C–H bond of 1.10 Å and 1 C–C bond of 1.48 Å. At a charge of −2, one H atom nearby moves 1.9 Å away from the site, and then has 1 C at 1.11 Å, while one other H atom moves 1.1 Å towards the site, and 4 atoms have between them formed 1 C–H bond of 1.11 Å and 1 C–C bond of 1.38 Å.", "By these energies the crystal can't form from H₂, N₂ and O₂ at 1000 K and 1 bar (−0.71 eV for H, −1.03 eV for N and −1.10 eV for O), so, of the growths that its competing phases allow, the one that needs the least of those gases is taken, whether or not it is the best. These energies put the crystal 229 meV per atom above its competing phases of other formulas, so it is taken as level with them, which narrows the chemical potentials' range or fixes them.", "The following capture's numbers are only for information, and aren't settled, since the energy of one of its two charges isn't. At a charge of −2 the defect can capture a hole from the valence-band top, which frees 1.81 eV. Its luminescence isn't settled, since with the atoms held the charge of −1 didn't stay on the defect, so these numbers are only for information. The atoms then rearrange, by 4.1 amu^½ Å in mass-weighted distance, and give 0.25 eV to phonons, so the emission peaks at 1.56 eV. Of that relaxation, 0.21 eV is the correction for the cell's size, mostly for the ions' polarisation beyond it. The motion and its forces are only those within the cell. An atom moves by 1.5 Å or more, so that distance is too long if a like site lies nearer. They relax too little within the cell for the phonons' energy to be told from noise, but by a classical estimate the band is 0.27 eV wide at half its height at 300 K. As it came, that energy is 282 meV, for a Huang–Rhys factor of 0.9, which is only for information. The two states' parabolas cross 2.5 eV up, which is the classical barrier to capture without light. Any error in HSE06's gap passes into these energies. This capture is at the level (−1/−2), 1.81 eV above the valence-band top and 0.82 eV below the conduction-band bottom. That isn't among the levels above, since the state at a charge of −1 misses being stable by 0.28 eV where it comes nearest. In that state, with one unpaired electron and 34% of the atoms' spin on one C, one H atom nearby moves 2.0 Å, into the empty site, and then has 1 C at 1.09 Å, while one other H atom moves 1.2 Å, and 3 atoms have between them formed 1 C–H bond of 1.09 Å and 1 C–C bond of 1.49 Å.", "At a charge of −2, but for the move of the conduction-band bottom to HSE06's, electrons are bound hardly more deeply than in the perfect crystal, if at all, and may lie on the host. So that charge isn't counted. A separate search, for the crystal's doping limits, found this defect lower, with a formation energy at the valence-band top of 0.10 eV at a charge of +2 and −0.38 eV at +1, though perhaps on another site. So a stable charge or a level may be missing or wrong here. Whether a charge more negative than 0 is stable isn't known, since that turns on an energy that this method can't give.", "These numbers aren't settled, and are only for information. With the Fermi level at the valence-band top, the formation energy came out at 2.97 eV at a charge of −1 and 4.79 eV at −2. Counted from the valence-band top, the runs put the level (0/−2) at 2.09 eV.", "No growth is in equilibrium with so unstable a crystal. Its own atoms' chemical potentials are on average 0.23 eV higher than those that are used, and one element's may be many times that, which would shift the formation energies, but not the levels.", "Only the nearest neighbours are listed, so longer bonds may be left out. HSE06 often makes so wide a gap too narrow, by a few tenths of an eV or, in the widest, by over 2 eV, so levels may lie further from one edge or both than is given, and one just inside the true gap may be missed. The edges' error also passes into the formation energies of charged states, and of those with a shallow or localised carrier.", "The remaining notes are on the crystal's structure and ground state.", "Its volume ends 5% smaller than in the measured structure from which it began. The calculation leaves out thermal and zero-point expansion.", "In our tests on crystals of molecules, so narrow a gap in r²SCAN+rVV10 was typically 25 to 40% narrower than HSE06's, which may itself be too narrow."], "on_the_method": {"known_error": "This sort of defect wasn't checked systematically, but donors' levels deeper than 0.1 eV were 0.4 eV from measured ones on average, and anion vacancies' 0.6 eV; formation energies were 0.5 eV off for Schottky and Frenkel pairs, nearly all in halides, and a like calculation of neutral oxygen vacancies was 0.8 eV off."}}, "run_times": {"this_property": ["Our DFT code, r²SCAN single point, 2 runs (80 atoms): 7 s (18 k-points) and 14 s (60 k-points) on 16 vCPUs (AMD EPYC).", "Our DFT code, r²SCAN single point with band energies, 4 runs (80 atoms): from 8 s (18 k-points, bands at 8 k-points) to 24 s (18 k-points, bands at 46 k-points) on 16 vCPUs (AMD EPYC), summing to 59 s.", "Our DFT code, HSE06 single point with band energies (80 atoms, 18 k-points, bands at 3 k-points): 4.7 min on 32 vCPUs (Intel Xeon).", "Our DFT code, r²SCAN DFPT Γ-point phonons, permittivity and Born charges with their ground state (80 atoms, 30 k-points, further k-points of its own for the field's response): 3.8 min on 16 vCPUs (AMD EPYC).", "pydefect, finite-size charge corrections, 11 runs: 2 to 4 s each on 4 vCPUs (AMD EPYC), summing to 33 s.", "Its runs, timed or not, include those on the perfect crystal, and any on an element, but not those behind its hull of competing phases."]}}